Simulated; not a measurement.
{"material": "amorphous SiO₂/largely crystalline HfO₂ with an oxide layer of 75% Tc and 25% Ba", "family": "dipole layers between amorphous silica and largely crystalline hafnia", "design": {"dopant": "Tc", "codopant": "Ba", "share": 25}, "added_cations_1e14_per_cm2": {"Ba": 1.81, "Tc": 5.44}, "method": "Learned potentials made this structure. NEP89 quenched the two films, and PET-MAD relaxed them, and then, with every mass set to 25 u, melted the middle of the stack at 5000 K, held it at 3200 K for 4.5 ps, cooled it to 1400 K in 9 ps and then to 100 K, and relaxed it. r²SCAN at 500 eV (PAW, Γ point, dipole correction) then relaxed it for up to 12 steps, towards 0.12 eV/Å. Atoms tagged 0 stayed where the potentials put them, and those tagged 2 moved as one body. The undoped stacks' and crystalline oxides' values were calculated beforehand in the DFT code, with the same PAW files. A threshold shift is the vacuum step of a blank, which is the same stack with a layer of HfO₂, less this stack's. In trials with Tc alone, no chain of bonds joined the silica to the hafnia in 8 of 11 cells. The shift of such a cell is that of two separate faces with the oxide between them, and not of a bonded gate stack.", "check_against_measurements": "This method missed its check: for six elements, differences between mean shifts were 0.32 V off, where 0.25 was allowed and predicting no change gives 0.44. That supports a large change's direction, and not its size. The other quantities are unchecked. No measured shift was compared for Ba. No measured shift was compared for Tc.", "limits": "There is no silicon channel, gate metal or fixed charge, and the layer was put at the interface by hand. The potentials have no explicit long-range electrostatics. PET-MAD's energies favour large dipoles more than r²SCAN's do, so it probably exaggerates differences between layers. The slab's free faces can set its gap. The melt's height is fixed by an assumed volume for each oxide, which the added thickness mostly repeats.", "note": "This is one small glass. Its step scatters from glass to glass by 0.6 to 1.2 V, depending on the layer, so only the mean of many is a prediction. A state's shares are as the DFT code divides it among the atoms, and another division would give other shares.", "zero_of_the_shifts": "The blank only adds HfO₂ to HfO₂, which should shift nothing, yet its vacuum step lies 0.26 ± 0.05 V from that of the stack with no layer, for an unknown cause. So the zero of these shifts is unsure by about that much, and those from the blank were mostly more negative than the measured ones.", "left_out_of_the_mean_because": "the gap was under 0.2 eV", "r2SCAN": {"vacuum_step_hafnia_less_silica_eV": 0.076, "slab_gap_eV": 0.017, "highest_filled_state_shares": {"O": 0.93, "Si": 0.0, "Hf": 0.04, "Tc": 0.03, "Ba": 0.0}, "lowest_empty_state_shares": {"O": 0.46, "Si": 0.01, "Hf": 0.0, "Tc": 0.52, "Ba": 0.0}, "threshold_shift_V": -1.751, "largest_force_left_eV_per_angstrom": 0.036, "dopants": {"Ba": {"effective_coordination_number": 7.4, "oxygen_bond_angstrom": 2.809, "share_of_its_oxygens_on_Si": 0.0, "share_of_its_oxygens_on_Hf": 0.21}, "Tc": {"effective_coordination_number": 3.97, "oxygen_bond_angstrom": 1.723, "share_of_its_oxygens_on_Si": 0.08, "share_of_its_oxygens_on_Hf": 0.21}}, "Si_O_Si_bridges": 47, "oxygens_on_one_Si": 2, "O_O_bonds": 0}, "structure_from_the_learned_potentials": {"cell_angstrom": [10.5, 10.5, 32.0], "elements": "O O O Si O O O Si Si Si O O O O Si O O O O O O O O O O Si Si O O O Si Si O Si O O Si O O O Si Si Si O Si O O Si O O O O O O O O Si O Si O O Si Si O Si O Si Si O Si O O O Hf O O Hf O O Hf O O O Hf O O Hf Hf Hf O O Hf Hf O O O Hf Hf O O O O O O O Hf O Hf Hf Hf O O O O O O O Hf O O Hf O O Hf O Hf O O O Hf Hf O Hf O O O O O O O O Hf Hf O Tc O O O O O Tc Tc O O O O O O O O Ba O O O Tc O Tc O O Ba O O O O Tc", "tags": "1001110110101101100000101001101011100010000010100111001000101100001101112212211111121222211122112122221221111212122211112211211111112121122221211111111111111111111111111111111", "positions_angstrom": [[8.367, 10.221, 12.111], [8.244, 7.063, 5.269], [1.873, 1.411, 7.088], [3.386, 3.795, 12.162], [6.984, 4.847, 11.839], [2.484, 6.359, 10.261], [1.326, 9.439, 7.357], [6.741, 6.14, 10.848], [9.869, 2.722, 9.69], [7.905, 9.722, 8.564], [7.265, 2.212, 12.307], [9.821, 8.393, 6.547], [0.097, 2.325, 16.147], [2.085, 3.018, 12.835], [4.308, 3.884, 6.477], [1.655, 8.853, 12.195], [5.827, 3.158, 10.19], [9.495, 9.501, 8.894], [7.973, 9.884, 5.353], [5.726, 4.216, 5.754], [7.394, 2.097, 5.621], [3.8, 10.243, 7.582], [9.92, 1.93, 12.775], [7.485, 3.846, 7.67], [7.419, 5.942, 9.399], [7.238, 3.66, 6.058], [0.405, 1.994, 6.837], [0.621, 3.044, 10.663], [9.317, 0.236, 17.666], [1.698, 5.361, 7.824], [4.411, 9.237, 12.633], [2.68, 9.256, 8.205], [5.128, 6.065, 10.574], [2.249, 10.052, 11.259], [8.905, 1.632, 10.393], [7.784, 0.582, 7.683], [1.443, 4.853, 6.293], [3.001, 4.612, 5.783], [4.853, 3.261, 12.627], [8.394, 4.509, 5.279], [8.338, 4.94, 8.528], [3.43, 1.327, 7.478], [1.965, 6.646, 8.763], [0.536, 7.417, 8.82], [7.213, 9.203, 11.512], [4.382, 4.26, 8.081], [9.238, 4.188, 9.595], [0.031, 8.687, 7.95], [7.431, 8.528, 7.526], [2.307, 9.633, 9.728], [1.324, 0.798, 11.534], [3.605, 9.192, 14.065], [0.649, 3.451, 6.201], [0.347, 5.81, 5.49], [7.044, 9.672, 9.942], [4.195, 2.248, 6.39], [9.213, 5.822, 5.805], [9.158, 5.789, 7.432], [6.265, 3.366, 11.77], [9.852, 1.128, 5.957], [4.053, 7.834, 11.937], [0.854, 2.235, 12.036], [8.248, 0.815, 6.13], [3.086, 7.684, 8.144], [8.273, 8.459, 6.11], [10.147, 2.132, 8.233], [3.718, 6.414, 11.302], [4.398, 3.315, 9.419], [3.798, 1.894, 8.95], [8.6, 1.34, 11.965], [5.988, 9.489, 12.551], [7.303, 7.558, 11.461], [9.22, 1.07, 24.455], [5.297, 9.907, 25.156], [10.302, 5.728, 22.609], [4.023, 2.764, 26.354], [5.496, 6.228, 24.843], [2.151, 6.276, 23.526], [9.62, 7.931, 23.977], [6.432, 7.86, 21.974], [10.484, 9.987, 22.427], [3.003, 5.325, 21.357], [6.539, 4.574, 21.348], [2.916, 7.79, 26.1], [9.771, 8.759, 20.042], [1.128, 4.44, 24.661], [5.39, 2.694, 24.813], [7.85, 1.028, 25.992], [0.459, 6.436, 24.643], [8.262, 0.769, 20.561], [2.892, 2.841, 22.146], [9.752, 2.086, 21.26], [2.676, 4.443, 25.963], [3.477, 9.745, 26.549], [9.011, 4.013, 24.207], [7.249, 6.928, 23.806], [0.058, 2.638, 24.92], [7.058, 0.619, 22.33], [6.096, 8.176, 25.645], [6.945, 6.015, 26.341], [3.882, 4.347, 24.318], [6.411, 4.413, 24.436], [6.541, 6.909, 16.917], [8.81, 9.548, 25.954], [1.222, 8.385, 25.191], [1.6, 4.518, 22.525], [3.194, 0.211, 20.332], [8.196, 9.832, 19.258], [8.316, 4.609, 22.307], [8.071, 7.649, 25.515], [7.995, 9.226, 22.288], [9.219, 2.697, 26.473], [10.033, 8.219, 17.176], [1.545, 2.773, 26.526], [1.647, 6.199, 26.404], [1.2, 0.781, 24.985], [5.676, 9.52, 23.132], [9.694, 7.859, 21.842], [8.108, 1.393, 15.401], [5.014, 6.337, 22.713], [10.308, 9.878, 24.392], [3.95, 7.817, 24.442], [1.677, 9.046, 18.855], [4.669, 4.305, 22.004], [6.234, 0.084, 26.731], [5.002, 9.769, 19.535], [4.23, 1.091, 18.155], [2.865, 3.465, 17.689], [2.708, 9.763, 22.557], [3.173, 7.66, 22.407], [3.784, 1.014, 22.152], [1.309, 7.844, 21.482], [7.982, 4.341, 25.839], [7.367, 4.375, 14.915], [6.513, 0.966, 24.427], [9.37, 3.951, 20.69], [0.374, 2.758, 22.809], [6.744, 2.78, 26.322], [9.375, 6.073, 25.851], [3.9, 0.968, 24.478], [4.101, 6.056, 26.362], [1.363, 9.867, 20.836], [2.776, 1.164, 26.124], [5.311, 2.411, 22.753], [1.739, 8.72, 14.086], [6.503, 10.38, 18.372], [5.547, 0.568, 21.031], [1.508, 6.43, 17.8], [4.518, 8.227, 20.965], [3.318, 5.385, 12.526], [1.175, 8.082, 17.517], [4.301, 2.788, 18.35], [8.373, 6.908, 14.359], [5.619, 3.387, 17.462], [4.975, 5.786, 18.799], [4.345, 8.376, 17.967], [8.159, 6.615, 21.346], [0.548, 1.067, 20.213], [2.124, 8.601, 16.153], [8.38, 2.875, 17.727], [7.789, 5.233, 18.895], [3.74, 10.429, 11.764], [3.324, 3.76, 10.55], [8.039, 2.421, 22.405], [8.745, 5.359, 14.922], [4.52, 3.206, 20.015], [9.102, 1.702, 16.718], [1.27, 7.092, 14.24], [3.924, 6.158, 16.219], [1.582, 4.598, 15.635], [9.434, 5.413, 16.538], [0.648, 9.923, 14.473], [6.766, 8.549, 20.01], [10.007, 4.666, 13.962], [4.921, 6.814, 17.442]]}, "structure_after_r2SCAN": {"cell_angstrom": [10.5, 10.5, 32.0], "elements": "O O O Si O O O Si Si Si O O O O Si O O O O O O O O O O Si Si O O O Si Si O Si O O Si O O O Si Si Si O Si O O Si O O O O O O O O Si O Si O O Si Si O Si O Si Si O Si O O O Hf O O Hf O O Hf O O O Hf O O Hf Hf Hf O O Hf Hf O O O Hf Hf O O O O O O O Hf O Hf Hf Hf O O O O O O O Hf O O Hf O O Hf O Hf O O O Hf Hf O Hf O O O O O O O O Hf Hf O Tc O O O O O Tc Tc O O O O O O O O Ba O O O Tc O Tc O O Ba O O O O Tc", "tags": "1001110110101101100000101001101011100010000010100111001000101100001101112212211111121222211122112122221221111212122211112211211111112121122221211111111111111111111111111111111", "positions_angstrom": [[8.419, 10.228, 12.093], [8.244, 7.063, 5.269], [1.873, 1.411, 7.088], [3.414, 3.81, 12.146], [7.002, 4.842, 11.807], [2.503, 6.382, 10.263], [1.326, 9.439, 7.357], [6.76, 6.151, 10.843], [9.882, 2.731, 9.688], [7.905, 9.722, 8.564], [7.28, 2.208, 12.296], [9.821, 8.393, 6.547], [0.726, 2.404, 16.125], [2.126, 3.029, 12.809], [4.308, 3.884, 6.477], [1.704, 8.915, 12.259], [5.844, 3.145, 10.17], [9.495, 9.501, 8.894], [7.973, 9.884, 5.353], [5.726, 4.216, 5.754], [7.394, 2.097, 5.621], [3.8, 10.243, 7.582], [9.944, 1.95, 12.76], [7.485, 3.846, 7.67], [7.422, 5.949, 9.387], [7.238, 3.66, 6.058], [0.405, 1.994, 6.837], [0.644, 3.05, 10.645], [9.828, 0.418, 17.674], [1.698, 5.361, 7.824], [4.471, 9.277, 12.593], [2.68, 9.256, 8.205], [5.148, 6.104, 10.574], [2.276, 10.078, 11.248], [8.918, 1.646, 10.389], [7.784, 0.582, 7.683], [1.443, 4.853, 6.293], [3.001, 4.612, 5.783], [4.881, 3.271, 12.602], [8.394, 4.509, 5.279], [8.338, 4.94, 8.528], [3.43, 1.327, 7.478], [1.965, 6.646, 8.763], [0.536, 7.417, 8.82], [7.269, 9.204, 11.508], [4.382, 4.26, 8.081], [9.249, 4.196, 9.588], [0.031, 8.687, 7.95], [7.431, 8.528, 7.526], [2.27, 9.622, 9.725], [1.367, 0.829, 11.531], [3.698, 9.354, 14.037], [0.649, 3.451, 6.201], [0.347, 5.81, 5.49], [7.056, 9.674, 9.943], [4.195, 2.248, 6.39], [9.213, 5.822, 5.805], [9.158, 5.789, 7.432], [6.289, 3.363, 11.746], [9.852, 1.128, 5.957], [4.069, 7.846, 11.98], [0.879, 2.265, 12.034], [8.248, 0.815, 6.13], [3.086, 7.684, 8.144], [8.273, 8.459, 6.11], [10.147, 2.132, 8.233], [3.74, 6.439, 11.307], [4.411, 3.31, 9.414], [3.798, 1.894, 8.95], [8.627, 1.352, 11.962], [6.045, 9.51, 12.533], [7.343, 7.56, 11.455], [9.654, 1.301, 24.479], [5.731, 10.138, 25.18], [10.747, 5.973, 22.63], [4.457, 2.995, 26.378], [5.93, 6.458, 24.867], [2.598, 6.507, 23.572], [10.054, 8.163, 23.995], [6.893, 8.093, 21.999], [10.953, 10.184, 22.456], [3.462, 5.601, 21.41], [6.981, 4.817, 21.353], [3.35, 8.021, 26.124], [10.26, 9.038, 20.111], [1.562, 4.671, 24.685], [5.824, 2.925, 24.837], [8.284, 1.258, 26.016], [0.893, 6.667, 24.667], [8.703, 1.013, 20.595], [3.354, 3.082, 22.176], [10.193, 2.356, 21.262], [3.11, 4.674, 25.987], [3.911, 9.976, 26.573], [9.455, 4.262, 24.234], [7.694, 7.147, 23.815], [0.492, 2.869, 24.944], [7.492, 0.916, 22.349], [6.53, 8.406, 25.669], [7.379, 6.246, 26.365], [4.316, 4.578, 24.342], [6.845, 4.644, 24.46], [6.982, 7.216, 16.884], [9.244, 9.779, 25.978], [1.656, 8.616, 25.215], [2.053, 4.753, 22.567], [3.638, 0.413, 20.336], [8.665, 10.067, 19.303], [8.76, 4.871, 22.355], [8.505, 7.88, 25.539], [8.44, 9.503, 22.346], [9.653, 2.928, 26.497], [10.356, 8.321, 17.43], [1.979, 3.004, 26.55], [2.081, 6.43, 26.428], [1.634, 1.012, 25.009], [6.118, 9.755, 23.131], [10.178, 8.066, 21.885], [8.575, 1.838, 15.596], [5.47, 6.575, 22.733], [10.742, 10.108, 24.416], [4.384, 8.048, 24.466], [2.131, 9.182, 18.888], [5.125, 4.551, 22.043], [6.668, 0.315, 26.755], [5.474, 9.992, 19.561], [4.739, 1.374, 18.222], [3.66, 3.804, 17.451], [3.154, 9.994, 22.542], [3.63, 7.836, 22.409], [4.232, 1.263, 22.166], [1.77, 8.05, 21.485], [8.416, 4.572, 25.863], [7.676, 4.761, 14.881], [6.947, 1.197, 24.451], [9.812, 4.224, 20.717], [0.817, 3.008, 22.813], [7.178, 3.011, 26.346], [9.809, 6.304, 25.875], [4.334, 1.199, 24.502], [4.535, 6.286, 26.386], [1.785, 10.094, 20.846], [3.21, 1.394, 26.148], [5.782, 2.628, 22.757], [1.853, 8.88, 14.139], [6.985, 10.608, 18.394], [5.986, 0.81, 21.036], [1.977, 6.619, 17.734], [4.993, 8.447, 20.976], [3.352, 5.397, 12.521], [1.53, 8.258, 17.579], [4.918, 3.065, 18.365], [8.852, 7.18, 14.221], [6.435, 3.522, 17.739], [5.364, 5.996, 18.665], [4.774, 8.64, 17.948], [8.613, 6.869, 21.362], [0.984, 1.299, 20.225], [2.307, 8.919, 16.152], [9.261, 3.149, 17.936], [8.184, 5.446, 18.952], [3.8, 10.423, 11.665], [3.35, 3.788, 10.535], [8.507, 2.689, 22.426], [9.13, 5.622, 14.823], [4.878, 3.496, 20.039], [9.716, 1.946, 16.818], [1.427, 7.249, 14.373], [4.369, 6.513, 16.092], [1.942, 4.775, 15.667], [9.874, 5.663, 16.414], [0.712, 10.051, 14.473], [7.248, 8.789, 20.04], [10.316, 4.803, 13.86], [5.352, 7.095, 17.364]]}, "run_times": ["melt and quench of 2 cells with the learned potential PET-MAD, 64 runs (175 atoms): 2,248 to 10,662 s each on 4 vCPUs (AMD EPYC, Intel Xeon).", "r²SCAN relaxation, 127 runs (175 atoms): 218 to 2,602 s each on 16 vCPUs (AMD EPYC, Intel Xeon).", "HSE06 single point, 2 runs (175 atoms): 895 to 1,028 s each on 16 vCPUs (AMD EPYC)."]}